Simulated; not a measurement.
{"formula": "Zr3Mn4Ge4", "space_group": "Immm", "property": "plasma frequency and Fermi velocity", "method": {"name": "r²SCAN", "program": "The DFT code and BoltzTraP2 26.3.1", "known_error": "In our tests on 28 metals, its plasma frequencies missed the measured ones by 13% in the median and were mostly too high, most of all in the magnets Fe and FeSn, at 1.7 and 2.6 times the measured."}, "notes": ["BoltzTraP2 interpolated the bands from 4781 irreducible k-points. The sums over the Fermi surface are at 300 K, without spin–orbit coupling. The plasma frequency is Drude's, unscreened. All electrons are taken to have one mean free path λ, which isn't calculated. Correlations that make electrons heavier are left out.", "These are the figures of the magnetic order that is given, and can change much with that order.", "The remaining notes are on the crystal's structure and ground state.", "r²SCAN can give a metal moments that are too large, or that the real one lacks, and can choose the wrong order.", "r²SCAN's large moments on Mn made several metals' volumes over 5% too large in our tests."], "values": {"plasma_frequency_eV": 1.73, "rms_fermi_velocity_1e5_m_per_s": 1.95, "resistivity_times_mean_free_path_1e-16_ohm_m2": 36.7, "lowest_plasma_frequency_eV": 0.79, "highest_plasma_frequency_eV": 2.17, "resistivity_times_mean_free_path_along_best_axis_1e-16_ohm_m2": 25.4, "resistivity_times_mean_free_path_along_worst_axis_1e-16_ohm_m2": 115}, "structure": {"cell": {"a": 3.92, "b": 6.999, "c": 13.369}, "sites": [["Zr", "2a", 0, 0, 0], ["Zr", "4j", 0.5, 0, 0.3779], ["Mn", "8l", 0, 0.3043, 0.3252], ["Ge", "4h", 0, 0.1953, 0.5], ["Ge", "4i", 0, 0, 0.2196]], "relaxed_in": "r²SCAN", "starting_structure": "a calculated one from the Alexandria database"}, "ground_state": {"method": "r²SCAN", "program": "dft", "energy_above_hull_meV_per_atom": 42, "magnetic_order": "antiferromagnetic"}, "notes_on_the_results": {"notes": ["The plasma frequency is 2.17 eV along a, 1.92 along b and 0.79 along c, with a root mean square of 1.73. On their own k-mesh, these sums have 0.51 states per eV and atom at the Fermi level.", "The resistivity times λ is 25.4 × 10⁻¹⁶ Ω m² along a, 29.6 along b and 115 along c, with a harmonic mean of 36.7."]}, "run_times": {"this_property": ["r²SCAN single point with band energies, 27 runs (22 atoms, 240 k-points, spin-polarised): from 54 s (bands at 50 k-points) to 3.1 min (bands at 320 k-points) on 16 vCPUs (AMD EPYC), summing to 50 min.", "BoltzTraP2, band interpolation and Boltzmann transport, 5 runs (22 atoms, 22 bands): from 3 s (50 irreducible k-points) to 30 s (1,760 irreducible k-points) on 4 vCPUs (AMD EPYC), summing to 48 s.", "BoltzTraP2, band interpolation and Boltzmann transport (22 atoms, 22 bands, 4,781 irreducible k-points): 2.2 min on 32 vCPUs (AMD EPYC).", "Together these used 15 vCPU-hours."]}}